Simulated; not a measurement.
{"formula": "Ca3Rh", "space_group": "Pnma", "property": "Bader charges", "method": {"name": "r²SCAN, with Bader's analysis of the density", "program": "our DFT code", "known_error": "In our tests on over 100 crystals, our DFT code's and VASP's mean charges of an element differed by 0.01 e in the median, and by about 0.3 e at most, in perchlorates, where our DFT code's match a calculation with all the electrons."}, "notes": ["A Bader charge is not an oxidation state: in a salt it's usually smaller, and in an alloy it also counts how the atoms share the space.", "Our own script averages the atoms' charges, and gives any maximum of the density on a bond between two like atoms of a non-metal or metalloid to those atoms.", "Electrons between the atoms, as in an electride, count as an atom's unless the density has a maximum there."], "values": {"mean_charges_e": {"Ca": 1.1, "Rh": -3.31}, "mean_basin_volumes_Å3": {"Ca": 19.6, "Rh": 59.5}}, "structure": {"cell": {"a": 7.673, "b": 9.492, "c": 6.494}, "sites": [["Ca", "4c", 0.0454, 0.25, 0.1435], ["Ca", "8d", 0.1668, 0.069, 0.6616], ["Rh", "4c", 0.3755, 0.25, 0.9587]], "relaxed_in": "r²SCAN", "starting_structure": "a calculated one from the Alexandria database"}, "ground_state": {"method": "r²SCAN", "program": "our DFT code", "energy_above_hull_meV_per_atom": 0, "magnetic_order": "none"}, "run_times": {"this_property": ["Our DFT code, r²SCAN single point with Bader charges (16 atoms, 200 k-points): 22 s on 16 vCPUs (AMD EPYC)."]}}